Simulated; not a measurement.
{"formula": "KSe3", "space_group": "C2", "property": "Seebeck coefficient against doping and temperature", "of": {"carriers": "electrons"}, "method": {"name": "Boltzmann equation at a constant relaxation time, on HSE06's bands with spin–orbit coupling, as our own script fitted them to its levels and r²SCAN's", "program": "The DFT code and BoltzTraP2 26.3.1", "known_error": "In our tests on 16 doped crystals with gaps under 1 eV in r²SCAN, it missed 66 measured coefficients by 20 μV/K in the median, and nine in ten by under 70. Our checks add no k-points between the lines that a note describes, so a value can occasionally be off by several times what they show, above all where many bands cross near an edge, as in a supercell."}, "notes": ["Each mass is that of one parabolic band with as many electrons and the same conductivity or Seebeck coefficient. Those are of the electrons alone, and count the undoped crystal's own among them.", "The values without an axis are for grains of all orientations side by side. In so low a symmetry the axes are the conductivity's principal ones, which are found anew at each doping and temperature.", "While one sign of carrier conducts, the coefficient depends on how the relaxation time changes with energy, and not on its length. The second set of values has scattering in proportion to the density of states, which in doped crystals missed measurements by more, nearly always falling short, and sometimes had the wrong sign.", "Doping only moves the Fermi level in the static crystal's bands, which is crude at 10²¹ per cm³. Phonon drag and polarons are left out, and whether the crystal can be so doped or so heated isn't calculated."], "caution": "Some of these results are doubtful; see the notes after them.", "values": {"net_doping_per_cm3": [1e+18, 1e+19, 1e+20, 1e+21], "seebeck_coefficient_microvolt_per_K": {"300 K": [-468, -279, -141, -49], "600 K": [-615, -419, -239, -88], "900 K": [-662, -484, -291, -115]}, "seebeck_coefficient_with_scattering_by_density_of_states_microvolt_per_K": {"300 K": [-377, -185, -50, -23], "600 K": [-497, -302, -129, -34], "900 K": [-554, -379, -192, -54]}, "seebeck_coefficient_by_axis_microvolt_per_K": {"best conducting": {"300 K": [-475, -286, -149, -51], "600 K": [-626, -430, -248, -91], "900 K": [-681, -491, -298, -117]}, "second": {"300 K": [-461, -270, -120, -53], "600 K": [-578, -381, -197, -97], "900 K": [-597, -443, -251, -126]}, "third": {"300 K": [-446, -257, -135, -25], "600 K": [-612, -417, -243, -59], "900 K": [-632, -491, -300, -87]}}, "conductivity_over_relaxation_time_1e18_per_ohm_m_s": {"300 K": [0.046, 0.45, 3.9, 31], "600 K": [0.037, 0.37, 3.5, 27], "900 K": [0.031, 0.3, 2.9, 23]}, "conductivity_over_relaxation_time_by_axis_1e18_per_ohm_m_s": {"best conducting": {"300 K": [0.088, 0.87, 7.8, 70], "600 K": [0.076, 0.76, 7.3, 62], "900 K": [0.067, 0.65, 6.4, 53]}, "second": {"300 K": [0.031, 0.3, 2.5, 12], "600 K": [0.021, 0.2, 1.8, 11], "900 K": [0.015, 0.14, 1.3, 9.4]}, "third": {"300 K": [0.019, 0.18, 1.4, 9.8], "600 K": [0.014, 0.14, 1.3, 9.0], "900 K": [0.012, 0.12, 1.1, 7.8]}}, "undoped_seebeck_coefficient_microvolt_per_K": {"600 K": -183, "900 K": -124}, "undoped_seebeck_coefficient_with_scattering_by_density_of_states_microvolt_per_K": {"600 K": -135, "900 K": -18}, "undoped_seebeck_coefficient_by_axis_microvolt_per_K": {"best conducting": {"600 K": -484, "900 K": -389}, "second": {"600 K": -61, "900 K": 323}, "third": {"600 K": 406, "900 K": 40}}, "undoped_conductivity_over_relaxation_time_1e18_per_ohm_m_s": {"600 K": 9.2e-05, "900 K": 0.0066}, "undoped_conductivity_over_relaxation_time_by_axis_1e18_per_ohm_m_s": {"best conducting": {"600 K": 0.00015, "900 K": 0.011}, "second": {"600 K": 6.7e-05, "900 K": 0.0046}, "third": {"600 K": 6.1e-05, "900 K": 0.0045}}, "undoped_carriers_of_each_sign_per_cm3": {"600 K": 1400000000000000.0, "900 K": 1.2e+17}, "fermi_level_above_the_conduction_band_bottom_eV": {"300 K": [-0.07, -0.01, 0.08, 0.24], "600 K": [-0.22, -0.1, 0.03, 0.23], "900 K": [-0.4, -0.22, -0.04, 0.2]}, "conductivity_mass_in_electron_masses": {"300 K": [0.61, 0.62, 0.72, 0.92], "600 K": [0.76, 0.77, 0.81, 1.0], "900 K": [0.93, 0.93, 0.96, 1.2]}, "seebeck_mass_in_electron_masses": {"300 K": [0.82, 0.86, 1.2, 1.6], "600 K": [1.3, 1.3, 1.4, 1.6], "900 K": [1.4, 1.4, 1.5, 1.4]}, "highest_power_factor_over_relaxation_time_1e10_W_per_m_K2_s": {"300 K": 12, "600 K": 27, "900 K": 36}, "doping_at_that_power_factor_per_cm3": {"300 K": 4e+20, "600 K": 4e+20, "900 K": 5e+20}, "seebeck_coefficient_at_that_power_factor_microvolt_per_K": {"300 K": -92, "600 K": -142, "900 K": -169}, "with_a_coefficient_of_at_least_100_microvolt_per_K": {"highest_power_factor_over_relaxation_time_1e10_W_per_m_K2_s": {"300 K": 11}, "doping_at_that_power_factor_per_cm3": {"300 K": 3e+20}, "seebeck_coefficient_at_that_power_factor_microvolt_per_K": {"300 K": -101}}, "gap_of_these_bands_eV": 1.12}, "structure": {"cell": {"a": 11.207, "b": 5.376, "c": 8.107, "beta": 95.52}, "sites": [["K", "4c", 0.0728, 0, 0.2547], ["Se", "4c", 0.1349, 0.5089, 0.7045], ["Se", "4c", 0.1113, 0.4958, -0.0078], ["Se", "4c", 0.1966, 0.91, 0.6355]], "relaxed_in": "r²SCAN+rVV10", "starting_structure": "a calculated one from the Materials Project"}, "ground_state": {"method": "r²SCAN+rVV10", "program": "dft", "energy_above_hull_meV_per_atom": 67, "magnetic_order": "none"}, "notes_on_the_results": {"notes": ["The bands are r²SCAN's, corrected by a fit to HSE06's own levels at 38 k-points. Near the edges the fit misses a point that is left out of it by about 4 meV, on average.", "The bands have a gap of 1.12 eV, against a gap of 0.64 eV in r²SCAN with spin–orbit coupling.", "Within 0.3 eV of their bottom, the conduction bands have minima at a point near k = (1, 0.17, −0.5) (2 valleys, in one spin–orbit branch), at the zone-boundary point k = (1, 0, −0.5) (one valley, in one spin–orbit branch, 0.06 eV higher) and at Γ (one valley, 0.14 eV higher). Here k is in the reciprocal axes of the conventional cell. Valleys with a barrier of under 15 meV between them count as one. Where the coupling parts the spins, a valley that is named for a point may lie beside it. Where two bands cross, the interpolation can make the crossing look like a valley.", "The sums count the calculated bands' states within 1.2 eV of the band edges, with BoltzTraP2's limit on the Fermi function's argument (fd._FD_XMAX) set to 60. For the second set, our script finds the mean squared velocity at each energy in bins of 0.005 meV, on up to eight randomly shifted k-meshes.", "BoltzTraP2 interpolated the bands from 1,312 k-points that symmetry leaves distinct, and misses further points near the edges by about 1 meV. The crystal's lattice planes lie up to 8.1 Å apart, so each k-point near a band edge was put on a line of 12 across the zone, at right angles to those planes. As a check, the sums were repeated with lines of half as many, and with a Fourier series that is smoother from one line to the next, each time with other random shifts. That changes the given tables of Seebeck coefficients and conductivities by 4% or less, with a coefficient's size taken as at least 86 μV/K and at most 500.", "The undoped crystal's own electrons and holes change the coefficient by 10 μV/K or more up to 10¹⁸ per cm³ at 900 K, and the second set's often at heavier doping and lower temperature too. Those values hang on the gap, and on giving electrons and holes the same relaxation time.", "The undoped values hang on the gap, and the coefficient above all on the assumption that electrons and holes have the same relaxation time. At 600 K they hold only for a perfect crystal, since a real one's defects can outnumber so few carriers. At 300 K so few carriers cross the gap that they aren't given.", "The highest power factor is sought among the dopings of 10¹⁷ to 10²¹ per cm³ that give the coefficient the carriers' own sign, and leave the Fermi level within 0.5 eV of the gap. At 300 K its coefficient is under 100 μV/K in size, so the carriers' own conduction of heat would leave a poor thermoelectric.", "The remaining notes are on the crystal's structure and ground state.", "The crystal's relaxation moved far from the starting structure.", "Another structure of this formula, one built by analogy with a form of KS₃, in space group P2_1/c, lies 55 meV per atom below the crystal.", "At its size, the gap in r²SCAN+rVV10 is typically 20 to 40% too narrow, by our tests, and can be under half the real one."]}, "run_times": {"this_property": ["r²SCAN single point, 2 runs (8 atoms): 9 s (50 k-points) and 19 s (180 k-points) on 4 vCPUs (AMD EPYC).", "r²SCAN single point with band energies (8 atoms, 96 k-points, bands at 156 k-points): 16 s on 16 vCPUs (AMD EPYC).", "r²SCAN single point with band energies (8 atoms, 96 k-points, bands at 14 k-points): 18 s on 4 vCPUs (AMD EPYC).", "r²SCAN+SOC single point with band energies, 7 runs (8 atoms, 72 k-points): from 16 s (bands at 17 k-points) to 67 s (bands at 100 k-points) on 16 vCPUs (Intel Xeon), summing to 4.5 min.", "Gaussian-process model of a hybrid's correction to the bands, 3 runs: 2 s each on 4 vCPUs (Intel Xeon), summing to 6 s.", "HSE06+SOC single point with band energies, 2 runs (8 atoms, 18 k-points, light settings): 3.1 min (bands at 18 k-points) and 4.0 min (bands at 12 k-points) on 16 vCPUs (Intel Xeon).", "r²SCAN+SOC single point with band energies, 8 runs (8 atoms, 72 k-points): from 51 s (bands at 120 k-points) to 3.2 min (bands at 119 k-points) on 16 vCPUs (Intel Xeon), summing to 12 min.", "BoltzTraP2, band interpolation and Boltzmann transport, 3 runs (8 atoms, 14 bands): from 25 s to 25 s (both of those: 1,312 irreducible k-points) on 4 vCPUs (AMD EPYC), summing to 75 s.", "BoltzTraP2, band interpolation and search for valleys (8 atoms, 14 bands, 364 irreducible k-points): 5 s on 4 vCPUs (AMD EPYC).", "Together these used 6.6 vCPU-hours."]}}